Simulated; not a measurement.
{"material": "amorphous SiO₂/largely crystalline HfO₂ with an oxide layer of 75% Ga and 25% Be", "family": "dipole layers between amorphous silica and largely crystalline hafnia", "design": {"dopant": "Be", "codopant": "Ga", "share": 75}, "added_cations_1e14_per_cm2": {"Be": 1.81, "Ga": 5.44}, "method": "Learned potentials made this structure. NEP89 quenched the two films, and PET-MAD relaxed them, and then, with every mass set to 25 u, melted the middle of the stack at 5000 K, held it at 3200 K for 4.5 ps, cooled it to 1400 K in 9 ps and then to 100 K, and relaxed it. r²SCAN at 500 eV (PAW, Γ point, dipole correction) then relaxed it for up to 12 steps, towards 0.12 eV/Å. Atoms tagged 0 stayed where the potentials put them, and those tagged 2 moved as one body. The undoped stacks' and crystalline oxides' values were calculated beforehand in the DFT code, with the same PAW files. A threshold shift is the vacuum step of a blank, which is the same stack with a layer of HfO₂, less this stack's.", "check_against_measurements": "This method missed its check: for six elements, differences between mean shifts were 0.32 V off, where 0.25 was allowed and predicting no change gives 0.44. That supports a large change's direction, and not its size. The other quantities are unchecked. No measured shift was compared for Be. No measured shift was compared for Ga.", "limits": "There is no silicon channel, gate metal or fixed charge, and the layer was put at the interface by hand. The potentials have no explicit long-range electrostatics. PET-MAD's energies favour large dipoles more than r²SCAN's do, so it probably exaggerates differences between layers. The slab's free faces can set its gap. The melt's height is fixed by an assumed volume for each oxide, which the added thickness mostly repeats.", "note": "This is one small glass. Its step scatters from glass to glass by 0.6 to 1.2 V, depending on the layer, so only the mean of many is a prediction. A state's shares are as the DFT code divides it among the atoms, and another division would give other shares.", "zero_of_the_shifts": "The blank only adds HfO₂ to HfO₂, which should shift nothing, yet its vacuum step lies 0.26 ± 0.05 V from that of the stack with no layer, for an unknown cause. So the zero of these shifts is unsure by about that much, and those from the blank were mostly more negative than the measured ones.", "threshold_shift_of_all_cells_V": {"mean": 0.163, "standard_error": 0.08, "cells": 128, "mean_from_the_stack_with_no_layer": 0.428}, "r2SCAN": {"vacuum_step_hafnia_less_silica_eV": -1.938, "slab_gap_eV": 3.859, "highest_filled_state_shares": {"O": 0.95, "Si": 0.02, "Hf": 0.0, "Ga": 0.02, "Be": 0.01}, "lowest_empty_state_shares": {"O": 0.54, "Si": 0.01, "Hf": 0.09, "Ga": 0.34, "Be": 0.02}, "threshold_shift_V": 0.445, "largest_force_left_eV_per_angstrom": 0.333, "dopants": {"Be": {"effective_coordination_number": 2.93, "oxygen_bond_angstrom": 1.522, "share_of_its_oxygens_on_Si": 0.17, "share_of_its_oxygens_on_Hf": 0.5}, "Ga": {"effective_coordination_number": 3.79, "oxygen_bond_angstrom": 1.85, "share_of_its_oxygens_on_Si": 0.18, "share_of_its_oxygens_on_Hf": 0.59}}, "Si_O_Si_bridges": 46, "oxygens_on_one_Si": 4, "O_O_bonds": 0}, "HSE06_on_that_structure": {"vacuum_step_hafnia_less_silica_eV": -2.031, "slab_gap_eV": 5.048}, "structure_from_the_learned_potentials": {"cell_angstrom": [10.5, 10.5, 28.0], "elements": "O Si Si O O Si Si O O Si O O Si O O O O O Si O O O O O O O O O Si O O Si O O O Si Si O O O Si O O O Si O O Si O O Si Si Si O Si O O O O Si O O Si Si Si O Si Si O O O O Hf Hf O Hf Hf O O O Hf Hf O O O O O O O O O O Hf O O O Hf Hf Hf O O O O O O Hf O Hf O O O O O O O O O Hf Hf Hf O O O Hf O O O Hf O O Hf Hf Hf O O Hf O O Hf O O Hf O Hf Ga O O Ga O O Ga Ga Ga O Be O O O Ga O O Be O", "tags": "1000101111101001001100001010101011101111000010000101110001101010001001101211121122121222121222211212211122211212112222212111111212112122221111221111111111111111111", "positions_angstrom": [[10.215, 10.475, 9.908], [2.773, 7.508, 5.922], [5.548, 6.995, 6.726], [3.584, 1.217, 7.667], [2.575, 1.692, 9.931], [3.217, 6.475, 8.432], [10.454, 4.777, 10.361], [3.049, 2.839, 12.178], [4.098, 10.078, 9.865], [4.391, 9.696, 11.44], [8.276, 2.502, 9.056], [2.497, 7.604, 7.521], [1.829, 9.618, 12.839], [8.548, 8.969, 5.764], [0.393, 4.509, 6.5], [9.707, 8.445, 11.521], [6.854, 7.806, 7.238], [10.115, 5.268, 8.863], [3.878, 1.056, 9.23], [1.73, 9.29, 14.426], [9.142, 8.653, 8.334], [6.147, 5.694, 5.964], [2.276, 0.732, 5.534], [8.913, 0.657, 7.301], [1.226, 3.82, 10.446], [10.33, 0.14, 5.156], [0.566, 0.056, 12.423], [8.212, 4.478, 7.208], [9.844, 10.063, 11.463], [4.796, 1.503, 5.384], [9.164, 4.017, 10.97], [2.027, 4.667, 6.454], [4.394, 8.123, 11.71], [8.443, 0.077, 12.02], [5.201, 1.961, 9.58], [0.05, 9.358, 8.754], [5.284, 3.588, 9.362], [3.233, 10.308, 12.43], [5.807, 10.402, 11.812], [1.694, 8.223, 12.011], [6.69, 4.342, 6.665], [7.545, 0.778, 5.04], [4.416, 7.71, 5.77], [2.776, 3.269, 6.044], [7.139, 0.569, 11.203], [5.593, 3.934, 7.807], [2.401, 5.958, 5.486], [9.656, 5.201, 7.316], [9.346, 6.672, 6.705], [7.24, 2.171, 11.48], [8.824, 0.057, 5.769], [2.652, 3.128, 10.676], [0.531, 7.649, 11.03], [0.856, 8.172, 9.529], [1.202, 10.078, 5.862], [2.55, 5.073, 7.942], [4.798, 6.534, 8.086], [3.063, 6.621, 10.052], [3.837, 4.012, 9.934], [6.364, 1.635, 5.797], [6.577, 4.198, 10.134], [6.475, 1.238, 7.38], [7.859, 3.256, 10.446], [3.366, 1.736, 6.151], [7.773, 1.135, 8.363], [0.888, 9.844, 7.452], [3.757, 6.61, 11.564], [8.456, 7.984, 7.03], [6.737, 3.186, 5.552], [5.078, 5.7, 11.617], [7.352, 0.185, 9.622], [1.851, 8.677, 5.268], [4.65, 3.29, 18.842], [4.591, 2.255, 22.534], [8.094, 4.688, 17.569], [8.114, 3.268, 18.906], [1.065, 8.729, 18.779], [2.84, 1.106, 22.958], [9.753, 1.935, 15.531], [6.347, 2.109, 19.182], [2.838, 10.172, 21.43], [6.343, 10.171, 21.429], [1.126, 2.322, 17.045], [4.59, 3.508, 20.952], [9.88, 7.409, 19.061], [6.343, 8.798, 22.899], [9.841, 8.797, 22.91], [8.102, 8.76, 20.947], [6.313, 9.936, 19.295], [2.838, 6.359, 22.959], [6.254, 4.691, 19.273], [4.591, 0.783, 21.143], [9.838, 4.917, 21.435], [8.09, 6.036, 21.139], [6.342, 1.106, 22.957], [2.818, 9.842, 19.312], [8.137, 8.552, 18.787], [4.59, 7.505, 22.531], [2.979, 5.925, 17.431], [1.082, 8.759, 20.947], [8.093, 3.51, 20.95], [9.874, 9.978, 19.199], [4.645, 7.177, 17.28], [4.539, 4.601, 17.236], [1.09, 0.786, 21.142], [2.837, 4.918, 21.437], [4.589, 6.033, 21.144], [1.175, 3.412, 18.816], [6.428, 5.376, 15.665], [6.342, 3.547, 22.905], [2.966, 2.136, 18.715], [8.092, 0.786, 21.139], [0.279, 6.092, 11.228], [2.667, 7.398, 18.753], [1.089, 3.508, 20.955], [2.836, 8.798, 22.899], [6.34, 6.358, 22.958], [8.092, 2.253, 22.532], [6.34, 4.919, 21.434], [6.381, 6.038, 17.629], [4.591, 8.758, 20.947], [5.096, 2.189, 16.943], [4.568, 10.126, 17.329], [6.371, 0.673, 17.73], [7.977, 1.951, 17.256], [1.184, 10.222, 17.246], [0.605, 7.605, 16.917], [8.092, 7.505, 22.53], [6.361, 7.508, 19.073], [9.836, 3.545, 22.908], [9.905, 0.831, 17.445], [2.884, 0.926, 17.045], [1.087, 7.506, 22.531], [2.896, 4.66, 19.248], [9.837, 6.354, 22.959], [9.841, 10.167, 21.432], [9.84, 1.102, 22.96], [1.088, 6.034, 21.143], [4.512, 8.609, 18.792], [9.916, 4.664, 19.29], [1.116, 4.878, 17.355], [9.757, 5.958, 17.594], [2.84, 3.548, 22.91], [1.089, 2.252, 22.537], [0.428, 3.466, 15.615], [3.018, 1.481, 15.194], [2.83, 6.013, 12.753], [1.528, 7.877, 15.417], [7.496, 5.041, 13.089], [4.682, 3.809, 14.149], [3.089, 2.77, 13.938], [5.751, 4.793, 12.951], [5.594, 3.613, 15.753], [8.092, 7.167, 17.231], [2.386, 5.462, 14.077], [9.693, 4.94, 15.522], [8.104, 10.021, 17.318], [7.245, 3.009, 15.025], [7.995, 4.772, 14.785], [1.776, 4.011, 14.468], [9.908, 2.166, 18.93], [8.291, 2.266, 15.756], [2.522, 6.367, 15.398]]}, "structure_after_r2SCAN": {"cell_angstrom": [10.5, 10.5, 28.0], "elements": "O Si Si O O Si Si O O Si O O Si O O O O O Si O O O O O O O O O Si O O Si O O O Si Si O O O Si O O O Si O O Si O O Si Si Si O Si O O O O Si O O Si Si Si O Si Si O O O O Hf Hf O Hf Hf O O O Hf Hf O O O O O O O O O O Hf O O O Hf Hf Hf O O O O O O Hf O Hf O O O O O O O O O Hf Hf Hf O O O Hf O O O Hf O O Hf Hf Hf O O Hf O O Hf O O Hf O Hf Ga O O Ga O O Ga Ga Ga O Be O O O Ga O O Be O", "tags": "1000101111101001001100001010101011101111000010000101110001101010001001101211121122121222121222211212211122211212112222212111111212112122221111221111111111111111111", "positions_angstrom": [[10.157, 10.525, 9.838], [2.773, 7.508, 5.922], [5.548, 6.995, 6.726], [3.584, 1.217, 7.667], [2.655, 1.904, 9.973], [3.217, 6.475, 8.432], [10.518, 4.868, 10.378], [3.2, 3.018, 12.272], [4.108, 10.221, 9.823], [4.402, 9.906, 11.392], [8.333, 2.5, 9.028], [2.497, 7.604, 7.521], [1.809, 9.884, 12.743], [8.548, 8.969, 5.764], [0.393, 4.509, 6.5], [9.717, 8.553, 11.54], [6.854, 7.806, 7.238], [10.115, 5.268, 8.863], [3.898, 1.204, 9.226], [1.707, 9.775, 14.362], [9.142, 8.653, 8.334], [6.147, 5.694, 5.964], [2.276, 0.732, 5.534], [8.913, 0.657, 7.301], [1.358, 4.016, 10.54], [10.33, 0.14, 5.156], [0.543, 0.264, 12.272], [8.212, 4.478, 7.208], [9.811, 10.165, 11.403], [4.796, 1.503, 5.384], [9.264, 4.029, 10.974], [2.027, 4.667, 6.454], [4.468, 8.346, 11.637], [8.423, 0.14, 12.017], [5.241, 2.07, 9.587], [0.05, 9.358, 8.754], [5.366, 3.689, 9.386], [3.223, 10.515, 12.332], [5.785, 10.618, 11.836], [1.673, 8.375, 12.12], [6.69, 4.342, 6.665], [7.545, 0.778, 5.04], [4.416, 7.71, 5.77], [2.776, 3.269, 6.044], [7.142, 0.682, 11.205], [5.593, 3.934, 7.807], [2.401, 5.958, 5.486], [9.656, 5.201, 7.316], [9.346, 6.672, 6.705], [7.316, 2.274, 11.46], [8.824, 0.057, 5.769], [2.782, 3.314, 10.77], [0.557, 7.758, 11.099], [0.895, 8.249, 9.588], [1.202, 10.078, 5.862], [2.55, 5.073, 7.942], [4.798, 6.534, 8.086], [3.118, 6.732, 10.031], [3.97, 4.188, 10.018], [6.364, 1.635, 5.797], [6.713, 4.277, 10.083], [6.475, 1.238, 7.38], [7.965, 3.3, 10.394], [3.366, 1.736, 6.151], [7.773, 1.135, 8.363], [0.888, 9.844, 7.452], [3.987, 6.807, 11.428], [8.456, 7.984, 7.03], [6.737, 3.186, 5.552], [5.4, 6.036, 11.387], [7.327, 0.231, 9.641], [1.851, 8.677, 5.268], [5.258, 4.185, 18.749], [5.194, 3.179, 22.462], [8.673, 5.521, 17.469], [8.685, 4.139, 18.851], [1.682, 9.538, 18.741], [3.442, 2.031, 22.887], [10.354, 2.888, 15.55], [6.937, 2.99, 19.152], [3.44, 11.097, 21.359], [6.946, 11.095, 21.358], [1.721, 2.953, 17.12], [5.193, 4.432, 20.881], [10.475, 8.302, 18.936], [6.945, 9.722, 22.828], [10.443, 9.721, 22.839], [8.704, 9.684, 20.876], [6.948, 10.828, 19.25], [3.441, 7.283, 22.888], [6.845, 5.601, 19.184], [5.193, 1.708, 21.072], [10.441, 5.841, 21.364], [8.693, 6.96, 21.068], [6.944, 2.03, 22.886], [3.401, 10.792, 19.188], [8.73, 9.436, 18.71], [5.193, 8.43, 22.459], [3.497, 6.828, 17.444], [1.685, 9.684, 20.876], [8.695, 4.434, 20.879], [10.478, 10.862, 19.16], [5.171, 8.031, 17.231], [5.076, 5.484, 17.146], [1.692, 1.711, 21.07], [3.44, 5.843, 21.366], [5.192, 6.957, 21.073], [1.782, 4.184, 18.783], [6.976, 6.25, 15.559], [6.944, 4.472, 22.834], [3.6, 3.018, 18.708], [8.695, 1.711, 21.067], [0.276, 6.202, 11.248], [3.339, 8.28, 18.872], [1.692, 4.432, 20.883], [3.439, 9.723, 22.827], [6.943, 7.282, 22.886], [8.695, 3.178, 22.461], [6.943, 5.844, 21.363], [6.954, 6.912, 17.512], [5.194, 9.682, 20.876], [5.761, 3.102, 16.91], [5.211, 10.964, 17.306], [6.967, 1.554, 17.672], [8.584, 2.803, 17.23], [1.7, 10.902, 17.17], [1.582, 8.124, 17.01], [8.694, 8.43, 22.459], [6.952, 8.394, 18.96], [10.439, 4.47, 22.837], [10.499, 1.674, 17.429], [3.408, 1.625, 17.148], [1.69, 8.431, 22.46], [3.44, 5.564, 19.166], [10.44, 7.278, 22.888], [10.443, 11.092, 21.361], [10.443, 2.027, 22.888], [1.69, 6.958, 21.072], [5.129, 9.472, 18.738], [10.511, 5.566, 19.222], [1.641, 5.506, 17.209], [10.33, 6.771, 17.533], [3.443, 4.472, 22.838], [1.692, 3.177, 22.465], [1.009, 4.353, 15.684], [3.659, 2.071, 15.288], [3.155, 6.235, 12.66], [2.066, 8.383, 15.287], [7.953, 5.837, 12.958], [5.22, 4.431, 14.031], [3.636, 3.295, 13.965], [6.256, 5.428, 12.783], [6.148, 4.479, 15.654], [8.699, 8.012, 17.16], [2.986, 5.957, 14.104], [10.26, 5.887, 15.406], [8.695, 10.87, 17.252], [7.848, 3.902, 14.986], [8.548, 5.661, 14.654], [2.422, 4.585, 14.582], [10.475, 3.048, 18.913], [8.889, 3.194, 15.754], [3.196, 7.002, 15.278]]}, "run_times": ["melt and quench of 2 cells with the learned potential PET-MAD, 64 runs (163 atoms): 2,956 to 6,486 s each on 4 vCPUs (AMD EPYC).", "r²SCAN relaxation, 128 runs (163 atoms): 114 to 1,093 s each on 16 vCPUs (AMD EPYC, Intel Xeon).", "HSE06 single point, 4 runs (163 atoms): 380 to 1,127 s each on 16 vCPUs (AMD EPYC, Intel Xeon)."]}